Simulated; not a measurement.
{"formula": "Ca7NbSi4O17F", "space_group": "Pc", "property": "effective masses", "method": {"name": "r²SCAN without spin–orbit coupling or phonons, as the bare bands' conductivity masses, averaged over each edge's carriers at 300 K", "program": "The DFT code and BoltzTraP2 26.3.1"}, "notes": ["A carrier's mass is the harmonic mean over directions.", "The distance to the next band is the least at one k-point, among the states within 0.1 eV of the edge.", "A density-of-states mass gives the effective density of states at 300 K, and can lie under the conductivity mass where a band isn't parabolic.", "Values are capped at 50 mₑ. A heavier mass is only rough, and the interpolation's noise can make it far too light.", "Coordinates of k are in the reciprocal axes of the conventional cell.", "The remaining notes are on the crystal's structure and ground state.", "In a wide-gap oxide of Ti, V, Nb, Ta, Mo or W, the gap in r²SCAN is typically 0 to 15% below the measured edge of absorption, by our tests."], "caution": "Some of these results are doubtful; see the notes after them.", "structure": {"cell": {"a": 7.382, "b": 10.436, "c": 10.824, "beta": 109.7}, "sites": [["Ca", "2a", 0, 0.1197, 0], ["Ca", "2a", 0.1358, 0.3345, 0.7345], ["Ca", "2a", 0.2054, 0.1479, 0.3773], ["Ca", "2a", 0.3299, 0.3643, 0.152], ["Ca", "2a", 0.5132, 0.1294, 0.9783], ["Ca", "2a", 0.647, 0.3466, 0.7478], ["Ca", "2a", 0.7135, 0.1677, 0.3908], ["Nb", "2a", 0.8258, 0.3603, 0.1271], ["Si", "2a", 0.0321, 0.4321, 0.4495], ["Si", "2a", 0.3347, 0.0535, 0.6924], ["Si", "2a", 0.4492, 0.4458, 0.4323], ["Si", "2a", 0.8959, 0.0581, 0.7018], ["O", "2a", 0.0158, 0.2805, 0.4687], ["O", "2a", 0.0565, 0.2629, 0.1862], ["O", "2a", 0.1131, 0.0306, 0.6942], ["O", "2a", 0.2602, 0.4733, 0.4776], ["O", "2a", 0.3155, 0.002, 0.5481], ["O", "2a", 0.3912, 0.2021, 0.727], ["O", "2a", 0.4181, 0.4694, 0.8011], ["O", "2a", 0.4561, 0.0348, 0.3138], ["O", "2a", 0.4541, 0.2974, 0.3941], ["O", "2a", 0.6244, 0.4877, 0.5627], ["O", "2a", 0.6418, 0.271, 0.1788], ["O", "2a", 0.7518, 0.2797, 0.9635], ["O", "2a", 0.7622, 0.0058, 0.5608], ["O", "2a", 0.8745, 0.2091, 0.7253], ["O", "2a", 0.9067, 0.4871, 0.3052], ["O", "2a", 0.9031, 0.0236, 0.3302], ["O", "2a", 1.0053, 0.4953, 0.0756], ["F", "2a", 0.233, 0.2528, 0.9564]], "relaxed_in": "r²SCAN", "starting_structure": "a measured one from the Crystallography Open Database"}, "values": {"electron_mass_mₑ": "over 50", "electron_masses_by_direction_mₑ": {"at 3° from [101]": "over 50", "along b": "over 50", "at 20° from [10−1]": "over 50"}, "electron_density_of_states_mass_mₑ": 29, "effective_density_of_conduction_states_at_300_K_per_cm3": 3.8e+21, "conduction_bottom_at": "zone-boundary point k = (0, 0.5, 0)", "distance_to_the_next_conduction_band_eV": 0.0, "hole_mass_mₑ": 5.8, "hole_masses_by_direction_mₑ": {"at 4° from a": 2.1, "at 4° from the normal to the ab plane": 27, "along b": "over 50"}, "hole_density_of_states_mass_mₑ": 8.2, "effective_density_of_valence_states_at_300_K_per_cm3": 5.9e+20, "valence_top_at": "zone-boundary point k = (0.5, 0.5, 0)", "distance_to_the_next_valence_band_eV": 0.0}, "ground_state": {"method": "r²SCAN", "program": "dft", "energy_above_hull_meV_per_atom": 0, "magnetic_order": "none"}, "notes_on_the_results": {"notes": ["The conduction band comes within 0.02 eV of its bottom at the zone-boundary point k = (0.5, 0.5, 0) too.", "Electrons, whose edge lies at the zone-boundary point k = (0, 0.5, 0): 390 mₑ at 3° from [101], 1300 along b and 1400 at 20° from [10−1], with a harmonic mean of 740. Their band comes within 0.02 eV of that edge at the zone-boundary point k = (0.5, 0.5, 0), where the gap counts as direct. Their density-of-states mass, with all bands and valleys, is 28.6 mₑ. At the edge's own wavevector, the next band lies 0.01 eV higher. Among the states within 0.1 eV of the edge, that vertical distance falls to zero.", "Holes, whose edge lies at the zone-boundary point k = (0.5, 0.5, 0): 2.11 mₑ at 4° from a, 26.6 at 4° from the normal to the ab plane and 180 along b, with a harmonic mean of 5.79. Their density-of-states mass, with all bands and valleys, is 8.23 mₑ. At the edge's own wavevector, the next band lies 0.06 eV lower. Among the states within 0.1 eV of the edge, that vertical distance falls to zero."], "on_the_method": {"known_error": "We have no test on bands as narrow as its electrons' and holes', whose masses depend strongly on the functional, and whose real carriers often hop as small polarons."}}, "run_times": {"this_property": ["r²SCAN single point with band energies, 6 runs (60 atoms, 20 k-points): from 18 s (bands at 1 k-point) to 7.7 min (bands at 320 k-points) on 16 vCPUs (AMD EPYC), summing to 18 min.", "BoltzTraP2, band interpolation and Boltzmann transport (60 atoms, 17 bands, 208 irreducible k-points): 6 s on 4 vCPUs (AMD EPYC).", "Together these used 4.8 vCPU-hours."]}}